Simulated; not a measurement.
{"formula": "ZnCr5S8", "space_group": "I-4m2", "property": "lattice thermal conductivity", "of": {"temperature_K": 300}, "method": {"name": "the phonons' Boltzmann equation with three-phonon, four-phonon and isotope scattering but none by spins, and wave-like tunnelling between branches, on forces from r²SCAN", "program": "The DFT code, phono3py 4.13 and FourPhonon 1.3, with our own scripts for the force constants", "known_error": "In our test of r²SCAN near 300 K on 44 crystals that are bonded in three dimensions, it lay typically 13% above single crystals' measured values and 50% above polycrystals', and one in ten was off by a factor of 2. None of those was a metal or a magnet, or held hydrogen."}, "notes": ["The conductivity is a mean over directions, for the perfect lattice as it is at 0 K, whether or not that survives to this temperature.", "The force constants were fitted to the forces in 50 randomly displaced supercells, without the long-range forces of Born charges, for which the crystal's gap in r²SCAN is too narrow.", "The forces are those of the ferromagnetic state that was calculated, at 0 K. Heat that the spins carry is left out, and so is their scattering of phonons. That scattering would lower the lattice's part, above all where the spins are disordered. In our test at 300 K, MnF₂, MnO and MnTe, and NiO and Fe₂O₃ with a U, came out at 0.7 to 1.4 times their measured conductivities, but Cr₂O₃ at 3.4 times.", "The strongest bonds set the cubic forces' share, which says little of a loosely held atom.", "The carriers' medians are weighted by the heat that each mode carries, and that of the free path needn't be the product of the other two. These medians follow whichever modes still carry the heat, so more scattering can raise them.", "Branches are counted from the lowest at each wavevector.", "The phonons' mesh has 490 wavevectors, and a listed mode's share of the heat is that of all its equivalent wavevectors together. The modes nearest Γ also stand for the longer waves that the mesh misses, so their shares, and those of the lowest frequencies, depend on the mesh.", "Tunnelling between branches is in the conductivity, and is left out of the shares of the heat and of the medians.", "The crystal is taken as perfectly ordered, and any mixing of its elements on one kind of site, as in a solid solution, would usually lower the conductivity, and greatly if their masses differ widely.", "An element's sites are numbered in the order in which the structure lists them.", "The heat capacity and the diffusivity too are the vibrations' alone.", "Wavevectors q are in the reciprocal axes of the conventional cell.", "The remaining notes are on the crystal's structure and ground state.", "r²SCAN can choose the wrong magnetic order, or give one to a crystal that really has none."], "caution": "The crystal's structure or ground state is in some doubt; see the notes after the results.", "values": {"conductivity_W_per_m_K": 12, "conductivity_by_axis_W_per_m_K": {"a": 12, "b": 12, "c": 12}, "isotopically_pure_conductivity_W_per_m_K": 12, "conductivity_in_100_nm_grains_W_per_m_K": 5.6, "conductivity_by_axis_within_one_100_nm_grain_W_per_m_K": {"a": 5.9, "b": 5.9, "c": 5.1}, "frequency_below_which_heat_is_carried_in_100_nm_grains_cm-1": {"50%": 79, "90%": 194}, "percent_of_heat_by_the_lowest_three_branches_in_100_nm_grains": 68, "lattice_thermal_diffusivity_mm2_per_s": 6.0, "isochoric_heat_capacity_MJ_per_m3_K": 2.03, "heat_carriers": {"median_free_path_nm": 110, "median_speed_km_per_s": 3.2, "median_lifetime_ps": 30, "percent_of_heat_capacity_that_carries_half_the_heat": 0.6}, "frequency_below_which_heat_is_carried_cm-1": {"50%": 58, "90%": 155}, "percent_of_heat_by_frequency_cm-1": {"0 to 40": 28, "40 to 60": 28, "60 to 80": 17, "80 to 100": 10, "100 to 120": 3, "120 to 140": 1, "140 to 160": 3, "160 to 180": 3, "180 to 200": 2, "over 200": 4}, "percent_of_heat_by_branch": {"1": 21, "2": 39, "3": 23, "4": 2, "5": 1, "6": 0, "7 to 42": 13}, "modes_that_carry_the_most_heat": [{"branch": 3, "at": "q = (1/7, 0, 1/5)", "equivalent_wavevectors": 8, "frequency_cm-1": 58, "speed_km_per_s": 6.0, "lifetime_ps": 47, "percent_of_heat": 6.1}, {"branch": 2, "at": "q = (1/7, 0, 0)", "equivalent_wavevectors": 4, "frequency_cm-1": 22, "speed_km_per_s": 3.4, "lifetime_ps": 240, "percent_of_heat": 5.6}, {"branch": 3, "at": "q = (1/7, 0, 0)", "equivalent_wavevectors": 4, "frequency_cm-1": 42, "speed_km_per_s": 6.2, "lifetime_ps": 55, "percent_of_heat": 4.2}, {"branch": 2, "at": "q = (1/7, 0, 1/5)", "equivalent_wavevectors": 8, "frequency_cm-1": 31, "speed_km_per_s": 3.2, "lifetime_ps": 100, "percent_of_heat": 3.7}, {"branch": 1, "at": "q = (1/7, 0, 0)", "equivalent_wavevectors": 4, "frequency_cm-1": 21, "speed_km_per_s": 3.3, "lifetime_ps": 150, "percent_of_heat": 3.4}, {"branch": 3, "at": "q = (1/7, 1/7, 1/5)", "equivalent_wavevectors": 8, "frequency_cm-1": 71, "speed_km_per_s": 5.8, "lifetime_ps": 29, "percent_of_heat": 3.1}, {"branch": 2, "at": "q = (0, 0, 1/5)", "equivalent_wavevectors": 2, "frequency_cm-1": 23, "speed_km_per_s": 3.3, "lifetime_ps": 230, "percent_of_heat": 2.8}, {"branch": 1, "at": "q = (0, 0, 1/5)", "equivalent_wavevectors": 2, "frequency_cm-1": 23, "speed_km_per_s": 3.3, "lifetime_ps": 230, "percent_of_heat": 2.8}], "heat_capacity_weighted_anharmonic_linewidth_percent_of_frequency": 0.7, "cubic_forces_at_classical_thermal_displacements_percent_of_harmonic": 16, "four_phonon_percent_of_heat_carrying_phonons_scattering": 5, "tunnelling_percent_of_conductivity": 2}, "structure": {"cell": {"a": 7.228, "c": 9.652}, "sites": [["Zn", "2a", 0, 0, 0], ["Cr", "2c", 0, 0.5, 0.25], ["Cr", "8i", 0.2506, 0, 0.3755], ["S", "8i", 0.2195, 0, 0.6263], ["S", "8i", 0.2746, 0, 0.1282]], "relaxed_in": "r²SCAN", "starting_structure": "a calculated one from the Alexandria database"}, "ground_state": {"method": "r²SCAN", "program": "dft", "energy_above_hull_meV_per_atom": 19, "magnetic_order": "ferromagnetic"}, "notes_on_the_results": {"notes": ["The conductivity would be 5% higher without four-phonon scattering, and 1% lower in the relaxation-time approximation.", "Our own correction for the longest sound waves, which phono3py's mesh samples poorly, gives 16% of the conductivity.", "The grains' walls are taken to scatter every phonon. The conductivity in grains includes 0.24 W/(m K) of tunnelling, which was calculated again with the walls' scattering added to the modes' widths. The values by axis within one grain include tunnelling.", "By the fitted force constants, the lowest optical mode at Γ is 110 cm⁻¹, with 79% of its kinetic energy on Cr (68% on Cr1 and 11% on Cr2) and 21% on S (14% on S1); and the lowest mode of the waves that double the cell, at q = (1/2, 0, 1/2), is 66 cm⁻¹, with 52% of its kinetic energy on Cr (35% on Cr2 and 16% on Cr1) and 42% on S (23% on S1 and 18% on S2). A mode can be low because its atoms are heavy, so these shares needn't show which atom is held most loosely.", "A separate calculation of its harmonic spectrum, by frozen waves, found no imaginary mode at its own wavevectors.", "The remaining notes are on the crystal's structure and ground state.", "The crystal's relaxation began in space group F-43m with 14 atoms in the primitive cell, and didn't keep that symmetry.", "The gap depends on the magnetic order: on the k-points of the final runs in r²SCAN, an order with opposed spins at +6.9 meV per Cr has a gap about 0.5 eV wider than the given order's.", "Calculated moments can open a gap as narrow as this crystal's in one that is really a metal, as r²SCAN's do in TaSe₂, though a real gap may also be wider."]}, "run_times": {"this_property": ["Drawing of randomly displaced supercells: 2 s on 4 vCPUs (AMD EPYC).", "r²SCAN single point, 54 runs (spin-polarised): from 67 s (84 atoms, 12 k-points) to 8.1 min (140 atoms, 20 k-points) on 16 vCPUs (AMD EPYC), summing to 3.1 h.", "phono3py and FourPhonon, phonon Boltzmann transport with three-phonon scattering and randomly sampled four-phonon processes, after a fit of force constants to given forces (14 atoms, 490 three-phonon q-points): 2.7 min on 16 vCPUs (Intel Xeon).", "Together these used 50 vCPU-hours."]}}